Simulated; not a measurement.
{"material": "amorphous Ge₃₁As₂₆S₂₃Se₂₀", "family": "selector and phase-change alloys", "design": {"base": "As", "second": "Ge", "second_percent": 31, "third": "S", "third_percent": 23, "fourth": "Se", "fourth_percent": 20}, "nominal_atomic_percent": {"As": 26.0, "Ge": 31.0, "S": 23.0, "Se": 20.0}, "method": "One cell of this glass, which learned potentials quenched from the melt and DFT then relaxed. One cell's values scatter about the glass's. The melts were cooled under a load, which was chosen to bring six trial glasses near their measured densities. So fast a quench leaves more disorder than a real glass has, and the composition may really crystallise or unmix. VASP then calculated the cells in r²SCAN+rVV10 at one k-point, without spin. A cell counts as relaxed if no force is over 0.15 eV/Å. A learned potential proposes how the ions follow a strain or a field, and directions in which it slides are pinned. That can leave one cell's modulus a fifth too high. The moduli are Voigt's averages, an upper bound. Neighbours are counted within 0.4 Å of the sum of their covalent radii but not across four-membered rings, and their means are over the atoms. The mean bond length averages each kind of bond's median. The formation energy is from the elements' crystals and molecules, whose runs had their own cutoff and k-meshes, with no correction. The electrons' responses are plain r²SCAN's. The spectrum is of independent electrons on a finer mesh, with the empty bands raised by HSE06's shift. Tauc's line is fitted where α is 100,000 to 400,000 per cm. The index is at 1550 nm, from that spectrum alone. The index leaves out the defects' absorption, below the Tauc gap or under 0.25 eV in r²SCAN. A nearly gapless cell's index can be a fifth from the others'.", "check_against_measurements": {"summary": "Against measurements on chalcogenide films and glasses, this method's mean error, and its root-mean-square error in a change, were: density 3% low and 4% (32 cases, and 1 with no value); Young's modulus 14% low and 20% (32 cases); index 7% high and 11% (18 cases); dielectric constant κ 4% high and 24% (8 cases, and 2 with no value); Tauc gap 22% low and 29% (27 cases). Over amorphous materials of all sorts, they were 1% high and 2% for 50 bond lengths, and 1% high and 13% for 53 coordination numbers. Between like materials the Tauc gap did no better than predicting no change. There were too few cases to judge dielectric constant κ. No formation energy or thermal conductivity was compared.", "properties": {"density": {"bar": "met", "least_change_taken_as_resolved": "10%"}, "Young's modulus": {"bar": "missed, with an error in a change of 20%, against a bar of 13% and 44% for predicting no change", "least_change_taken_as_resolved": "22%"}, "refractive index": {"bar": "missed, with an error in a change of 11%, against a bar of 3.5% and 22% for predicting no change", "least_change_taken_as_resolved": "13%"}, "mean bond length": {"bar": "missed, with an error in a change of 2.7% among films, against a bar of 2% and 22% for predicting no change", "least_change_taken_as_resolved": "4%"}, "mean coordination number": {"bar": "missed, with an error in a change of 13% (15% among films), against a bar of 10% and 69% for predicting no change", "least_change_taken_as_resolved": "17%"}}, "failed": {"Tauc gap, between like materials": "an error in a change of 29%, against a bar of 9% and 24% for predicting no change"}}, "atoms_in_the_cell": {"As": 26, "Ge": 31, "S": 23, "Se": 20}, "density_g_per_cm3": 3.978, "youngs_modulus_gpa": 22.169, "mean_coordination": 2.9, "mean_bond_length_angstrom": 2.382, "formation_energy_ev_per_atom": -0.104, "static_dielectric_constant": 10.675, "refractive_index": 2.9, "tauc_gap_ev": 1.085, "bulk_modulus_gpa": 18.797, "shear_modulus_gpa": 8.504, "electronic_dielectric_constant": 7.751, "hse06_gap_between_levels_at_gamma_ev": 1.177, "failures": [], "structure_from_the_learned_potential": {"cubic_cell_side_angstrom": 13.855, "positions_angstrom": {"As": [[11.681, 1.146, 0.963], [0.096, 8.693, 8.204], [2.133, 7.391, 8.646], [10.004, 2.918, 0.779], [1.097, 9.552, 4.035], [2.659, 10.432, 5.729], [13.278, 3.953, 13.586], [3.13, 1.831, 2.467], [2.027, 11.162, 9.589], [7.787, 12.699, 8.883], [2.617, 8.894, 10.508], [2.398, 1.2, 10.185], [7.9, 2.365, 9.312], [1.546, 0.937, 0.828], [1.047, 5.698, 13.006], [4.393, 12.319, 0.13], [0.817, 5.209, 3.456], [12.38, 6.02, 3.186], [9.56, 0.496, 9.576], [0.91, 10.878, 7.392], [3.846, 6.592, 5.404], [13.646, 2.423, 1.704], [6.325, 0.539, 9.807], [2.417, 4.494, 11.33], [11.164, 4.694, 4.935], [4.031, 3.768, 1.281]], "Ge": [[8.915, 10.201, 3.481], [13.608, 11.263, 10.572], [6.382, 3.568, 6.527], [3.871, 3.114, 12.757], [10.331, 7.256, 10.186], [1.292, 12.913, 2.365], [7.593, 13.462, 6.412], [9.978, 3.107, 12.068], [12.117, 9.406, 11.477], [4.914, 0.34, 1.738], [7.78, 0.495, 2.738], [3.46, 8.466, 6.884], [11.449, 4.827, 1.199], [11.459, 10.067, 8.235], [13.408, 11.238, 0.058], [9.813, 11.024, 6.543], [2.084, 7.303, 3.787], [6.744, 5.512, 4.157], [4.287, 1.295, 8.646], [2.033, 0.812, 6.01], [10.783, 0.312, 3.103], [7.181, 8.001, 12.282], [12.108, 5.837, 6.957], [11.82, 12.931, 5.101], [2.248, 10.611, 2.122], [4.625, 5.67, 11.28], [8.853, 7.219, 1.709], [4.983, 8.721, 9.778], [6.753, 0.723, 12.414], [0.044, 2.962, 6.656], [2.102, 5.299, 1.315]], "S": [[6.73, 9.637, 10.829], [13.029, 12.167, 2.029], [5.65, 3.524, 4.408], [1.293, 9.86, 0.208], [9.991, 13.32, 6.584], [12.181, 2.712, 5.25], [9.25, 12.905, 1.944], [10.144, 9.558, 10.243], [9.331, 7.847, 3.756], [0.939, 13.33, 4.557], [5.212, 9.56, 7.751], [4.77, 3.46, 8.052], [10.247, 6.453, 8.112], [0.406, 0.949, 7.578], [13.716, 12.726, 12.276], [12.071, 12.098, 9.196], [12.345, 7.165, 11.17], [3.623, 0.982, 12.055], [5.29, 6.535, 9.338], [8.032, 2.092, 7.062], [5.958, 13.387, 3.566], [13.385, 4.466, 8.204], [11.063, 10.71, 4.625]], "Se": [[6.617, 12.243, 13.159], [5.594, 7.578, 4.134], [3.196, 7.355, 1.687], [7.656, 5.549, 6.355], [2.104, 3.101, 5.483], [9.344, 0.527, 12.018], [7.687, 5.178, 2.015], [8.441, 6.244, 11.193], [11.378, 10.093, 13.601], [5.955, 3.75, 11.771], [7.692, 10.513, 5.686], [7.911, 9.056, 0.457], [4.588, 10.566, 1.794], [9.134, 1.866, 4.035], [5.101, 7.177, 13.033], [6.718, 1.829, 1.087], [10.573, 6.729, 0.164], [12.498, 2.936, 11.652], [13.321, 7.69, 6.119], [4.055, 13.721, 6.73]]}}, "structure_relaxed_by_dft": {"cubic_cell_side_angstrom": 13.959, "positions_angstrom": {"As": [[11.778, 1.15, 0.969], [0.077, 8.668, 8.278], [2.157, 7.417, 8.683], [10.094, 2.961, 0.879], [1.096, 9.608, 4.078], [2.618, 10.503, 5.794], [13.383, 3.974, 13.715], [3.126, 1.882, 2.475], [1.993, 11.208, 9.592], [7.954, 12.887, 8.914], [2.626, 8.92, 10.557], [2.442, 1.246, 10.24], [7.889, 2.419, 9.423], [1.554, 0.94, 0.812], [1.055, 5.71, 13.099], [4.433, 12.447, 0.182], [0.787, 5.203, 3.472], [12.467, 6.086, 3.228], [9.619, 0.598, 9.708], [0.819, 10.882, 7.425], [3.881, 6.653, 5.424], [13.767, 2.425, 1.71], [6.367, 0.529, 9.868], [2.403, 4.468, 11.409], [11.242, 4.711, 4.974], [4.04, 3.804, 1.252]], "Ge": [[8.862, 10.278, 3.491], [13.689, 11.348, 10.643], [6.514, 3.61, 6.545], [3.87, 3.066, 12.842], [10.432, 7.304, 10.252], [1.29, 13.037, 2.395], [7.826, 13.7, 6.465], [9.971, 3.121, 12.272], [12.19, 9.499, 11.542], [4.96, 0.383, 1.773], [7.859, 0.514, 2.753], [3.481, 8.527, 6.92], [11.566, 4.863, 1.238], [11.575, 10.185, 8.235], [13.505, 11.328, 0.07], [9.912, 11.116, 6.561], [2.084, 7.33, 3.813], [6.801, 5.575, 4.145], [4.34, 1.354, 8.718], [2.102, 0.863, 6.047], [10.904, 0.314, 3.154], [7.23, 8.036, 12.366], [12.165, 5.819, 7.02], [11.964, 12.925, 5.065], [2.247, 10.736, 2.176], [4.632, 5.658, 11.364], [8.905, 7.272, 1.692], [5.012, 8.745, 9.842], [6.755, 0.698, 12.51], [0.051, 2.967, 6.703], [2.098, 5.329, 1.322]], "S": [[6.765, 9.666, 10.903], [13.12, 12.28, 2.045], [5.75, 3.556, 4.429], [1.29, 9.951, 0.262], [10.224, 13.441, 6.645], [12.318, 2.75, 5.234], [9.344, 13.03, 1.969], [10.24, 9.603, 10.256], [9.309, 7.914, 3.755], [0.926, 13.557, 4.578], [5.275, 9.565, 7.792], [4.924, 3.518, 8.089], [10.307, 6.387, 8.224], [0.426, 0.942, 7.598], [13.847, 12.796, 12.366], [12.141, 12.204, 9.272], [12.422, 7.24, 11.273], [3.615, 0.921, 12.138], [5.309, 6.547, 9.431], [8.193, 2.159, 7.162], [6.03, 13.536, 3.595], [13.445, 4.458, 8.263], [11.065, 10.745, 4.567]], "Se": [[6.664, 12.32, 13.328], [5.631, 7.651, 4.169], [3.191, 7.398, 1.711], [7.758, 5.614, 6.322], [2.181, 3.199, 5.677], [9.375, 0.532, 12.15], [7.748, 5.217, 2.005], [8.55, 6.294, 11.283], [11.469, 10.188, 13.682], [5.964, 3.737, 11.841], [7.771, 10.59, 5.757], [7.962, 9.111, 0.427], [4.598, 10.706, 1.89], [9.225, 1.858, 4.085], [5.147, 7.173, 13.115], [6.789, 1.836, 1.079], [10.688, 6.783, 0.201], [12.455, 3.108, 11.749], [13.353, 7.69, 6.183], [4.106, 13.874, 6.783]]}}, "run_times": ["melt and quench on a learned NEP in LAMMPS, and an anneal on PET-MAD-S 1.6, 6 runs (100 atoms): 1,226 to 1,276 s each on 4 vCPUs (AMD EPYC).", "r²SCAN+rVV10 relaxation in VASP, 6 runs (100 atoms): 241 to 995 s each on 16 vCPUs (AMD EPYC, Intel Xeon).", "r²SCAN response to a field in VASP, 4 runs (100 atoms): 1,120 to 2,297 s each on 16 vCPUs (AMD EPYC, Intel Xeon).", "r²SCAN+rVV10 elastic constants in VASP, 6 runs (100 atoms): 672 to 1,538 s each on 16 vCPUs (AMD EPYC, Intel Xeon).", "HSE06 levels in VASP, 4 runs (100 atoms): 131 to 169 s each on 16 vCPUs (AMD EPYC, Intel Xeon).", "r²SCAN optical spectrum in VASP, 4 runs (100 atoms): 347 to 675 s each on 16 vCPUs (AMD EPYC, Intel Xeon).", "r²SCAN+rVV10 force constants in VASP, 3 runs (100 atoms): 363 to 948 s each on 16 vCPUs (AMD EPYC, Intel Xeon)."]}